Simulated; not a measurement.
{"formula": "HfO2", "space_group": "P4_2/nmc", "property": "a dopant's or impurity's charge states, levels and formation energy", "of": {"defect": "Na on Hf's site"}, "series": ["Guests on Hf's site in HfO2 (P4_2/nmc)", "Na on Hf's site in different crystals"], "results": {"r²SCAN": {"method": {"name": "r²SCAN supercell at one k-point, searched from several starting structures in PBEsol, corrected for its size, and set against HSE06's band edges, with the energies of the states that are stable or nearly so from a larger supercell of 144 atoms", "program": "VASP 6.6.1 for the supercells and the alignment of the band edges, and our DFT code for the host's permittivities, gap in HSE06 and competing phases, with our own scripts for the search, the relaxations and the size correction", "known_error": "As it's run here, against 16 measured levels of s and p elements on a site (12 in Si or Ge), this method was 0.09 eV off on average, or 7% of the gap (34% at worst), where guessing mid-gap is 31% off. That passed our mark. It gave no value for 2 more. The tests of the method as it's run here weren't blind: the calculation, and our rules for which values count, were refined after results on those cases had been seen, though nothing was fitted to them. Formation energies were checked only for 8 interstitial 3d metals in Si, and were 0.43 eV (16%) from measured ones on average, and mostly too low.", "formation_energies": "They are VASP's, all lowered by 0.07 eV, which is our DFT code's difference from it on single points at a charge of −3, each with its own elements. That is because VASP's PAW files here are lighter."}, "values": {"host_band_gap_in_HSE06_eV": 6.37, "stable_charges": null, "transition_levels": [{"charges": "-1/-3", "above_valence_band_eV": null, "below_conduction_band_eV": null}], "formation_energy_with_fermi_level_at_valence_band_top_eV": {"-1": null, "-2": 7.51, "-3": 8.56}, "formation_energy_with_fermi_level_in_mid_gap_eV": -0.99, "growth_for_these_energies": {"favours_the_defect": "most", "chemical_potentials_from_elements_at_0_K_eV": {"Na": -2.36, "Hf": -9.07}, "in_equilibrium_with": ["O₂ gas at 1000 K and 1 bar", "solid Na₂HfO₃ (structure by analogy)"]}}, "bader_charges": {"method": "Bader's partition of r²SCAN's density in our DFT code, on VASP's structures and spins, in units of e. They are usually much smaller than formal charges.", "by_the_cell's_charge": {"−1": {"guest": 0.88, "atom_that_it_replaces": 2.74, "nearest_neighbours": [{"element": "O", "count": 7, "mean_charge": -1.37, "in_the_perfect_crystal": -1.37}]}, "−3": {"guest": 0.88, "atom_that_it_replaces": 2.74, "nearest_neighbours": [{"element": "O", "count": 8, "mean_charge": -1.38, "in_the_perfect_crystal": -1.37}]}}}, "second_code": {"method": "Our DFT code repeated the stable states in r²SCAN as single points on VASP's structures and spins, with its own PAW files and its own energies of the elements. It then searched each for a lower electronic state, with the spin free and the atoms held. The structures, the band edges, any change in a larger supercell and any hydrogen-like estimate are taken from the first calculation, so those aren't checked.", "formation_energy_from_the_elements_in_mid_gap": {"VASP_eV": 5.78, "dft_eV": 5.71, "difference_as_percent": -1.2}, "search_by_charge": {"−1": "It found no state more than 0.05 eV lower.", "−3": "It found no state more than 0.05 eV lower."}}}, "HSE06": {"method": {"name": "HSE06 supercell at one k-point, with the atoms relaxed from where r²SCAN left them after a search in PBEsol, and corrected for its size, with r²SCAN's changes of energy in a larger supercell of 144 atoms", "program": "Our DFT code, after the semilocal runs in VASP 6.6.1, with our own scripts for the search, the relaxations and the size correction", "known_error": "As it's run here, against 18 measured levels of s and p elements on a site (13 in Si or Ge), this method was 0.08 eV off on average, or 9% of the gap (36% at worst), and mostly too high, where guessing mid-gap is 32% off. That passed our mark. The tests of the method as it's run here weren't blind: the calculation, and our rules for which values count, were refined after results on those cases had been seen, though nothing was fitted to them."}, "values": {"host_band_gap_eV": 6.33, "stable_charges": null, "transition_levels": [{"charges": "0/-1", "above_valence_band_eV": null, "below_conduction_band_eV": null}, {"charges": "-1/-3", "above_valence_band_eV": null, "below_conduction_band_eV": null}]}}, "DD-RSH-CAM": {"method": {"name": "DD-RSH-CAM supercell at one k-point, with the atoms relaxed from where r²SCAN left them after a search in PBEsol, and corrected for its size, with r²SCAN's changes of energy in a larger supercell of 144 atoms", "program": "Our DFT code, after the semilocal runs in VASP 6.6.1, with our own scripts for the search, the relaxations and the size correction", "known_error": "As it's run here, against 16 measured levels of s and p elements on a site (13 in Si or Ge), this method was 0.10 eV off on average, or 10% of the gap (42% at worst), and mostly too high, where guessing mid-gap is 31% off. That passed our mark. It gave no value for 2 more. The tests of the method as it's run here weren't blind: the calculation, and our rules for which values count, were refined after results on those cases had been seen, though nothing was fitted to them."}, "values": {"host_band_gap_eV": 7.35, "stable_charges": null, "transition_levels": [{"charges": "0/-1", "above_valence_band_eV": null, "below_conduction_band_eV": null}, {"charges": "-1/-3", "above_valence_band_eV": null, "below_conduction_band_eV": null}]}}}, "agreement": "No functional gave this defect settled charges or levels, so there are none to compare.", "formation_energy_from_the_elements_in_mid_gap": {"about": "The guest comes from its element at 0 K, and any atom that it replaces returns to its own, so no compound limits their chemical potentials. The Fermi level is in the middle of HSE06's gap, and each method has its own lowest charge there. The elements have r²SCAN's structures and magnetic orders in each method, but for weak moments and moves worth under 0.05 eV, and any change that r²SCAN found in a larger supercell is added in each. Unless it's noted otherwise, the r²SCAN and rev-vdW-DF2 values are VASP's, shifted by our DFT code's difference from it on single points in r²SCAN. The HSE06 value comes from the same code and supercells as its levels, with no dispersion forces. The rev-vdW-DF2 value comes from single points in VASP on r²SCAN's structures and spins, at each charge within 0.5 eV of the lowest in r²SCAN. HSE06's and rev-vdW-DF2's formation energies haven't been checked against measurements. HSE06's value rests on elemental Hf, and a hybrid is poorly suited to a metal with partly filled d bands.", "r²SCAN": {"program": "VASP, shifted towards our DFT code", "charge": -3, "energy_eV": 5.71}, "HSE06": {"program": "our DFT code", "charge": -3, "energy_eV": 6.06, "by_charge_with_fermi_level_at_valence_band_top_eV": {"−3": 15.56}}, "rev-vdW-DF2": {"program": "VASP, shifted towards our DFT code", "charge": -3, "energy_eV": 5.48}, "agreement": {"on_the_sign": "they agree", "spread_eV": 0.58, "spread_as_percent_of_the_mean_size": 10}}, "explaining_quantities": {"about": "These are for the first supercell, and the charges that came out stable, except those whose energy is only an estimate. Each functional relaxes from the last one's structure, and stops once it's predicted to gain under 8 meV more (16 in r²SCAN, after its first step), so distances may be a few hundredths of an Å off its own minimum, or still the last one's. One k-point can split bonds that should be equal, by as much as 6% for a soft centre in a narrow gap, and so a splitting of that size doesn't show a real distortion. A guest's move off its site may be false too. Orbitals are Kohn–Sham ones at the supercell's one k-point, which misses the band edges, and count from that functional's own valence-band top with no correction for the cell's charge, so they aren't transition levels. The nearest atoms needn't all be bonded.", "host_band_edges_on_r²SCAN's_structure_with_the_mean_potentials_aligned": {"r²SCAN": {"valence_band_top_eV": 0.0, "conduction_band_bottom_eV": 5.25}, "HSE06": {"valence_band_top_eV": -0.68, "conduction_band_bottom_eV": 5.68}}, "host_static_permittivity_in_r²SCAN_principal_values": [16.7, 175.3, 175.3], "r²SCAN": {"moments_and_shares": "within VASP's atomic spheres", "nearest_atoms_of_the_replaced_atom_Å": {"O": [2.05, 2.05, 2.05, 2.05, 2.39, 2.39, 2.39, 2.39]}, "by_charge": {"-1": {"is_settled": false, "nearest_atoms_Å": {"O": [2.25, 2.25, 2.28, 2.39, 2.43, 2.54, 2.55, 3.21]}, "guest_off_its_site_Å": 0.11, "largest_move_of_a_host_atom_Å": 1.31, "the_cell's_moment_μB": 0, "highest_filled_orbital": {"eV": 0.01, "percent_on_the_guest": 0}, "lowest_empty_orbital": {"eV": 3.97, "percent_on_the_guest": 0}}, "-3": {"is_settled": false, "no_atom_moved_in_this_functional": true, "nearest_atoms_Å": {"O": [2.3, 2.3, 2.3, 2.3, 2.52, 2.52, 2.52, 2.53]}, "guest_off_its_site_Å": 0.0, "largest_move_of_a_host_atom_Å": 0.26, "the_cell's_moment_μB": 0, "highest_filled_orbital": {"eV": -0.06, "percent_on_the_guest": 0}, "lowest_empty_orbital": {"eV": 5.34, "percent_on_the_guest": 0}}}}, "HSE06": {"moments_and_shares": "Hirshfeld's and Voronoi's, in our DFT code", "nearest_atoms_of_the_replaced_atom_Å": {"O": [2.06, 2.06, 2.06, 2.06, 2.38, 2.38, 2.38, 2.38]}, "by_charge": {"-1": {"is_settled": false, "nearest_atoms_Å": {"O": [2.25, 2.25, 2.29, 2.37, 2.41, 2.52, 2.55, 3.21]}, "guest_off_its_site_Å": 0.09, "largest_move_of_a_host_atom_Å": 1.33, "the_cell's_moment_μB": 0, "highest_filled_orbital": {"eV": 0.0, "percent_on_the_guest": 0}, "lowest_empty_orbital": {"eV": 5.88, "percent_on_the_guest": 2}}, "-3": {"is_settled": false, "nearest_atoms_Å": {"O": [2.3, 2.3, 2.3, 2.3, 2.5, 2.51, 2.51, 2.51]}, "guest_off_its_site_Å": 0.0, "largest_move_of_a_host_atom_Å": 0.26, "the_cell's_moment_μB": 0, "highest_filled_orbital": {"eV": -0.04, "percent_on_the_guest": 0}, "lowest_empty_orbital": {"eV": 6.49, "percent_on_the_guest": 0}}}}, "DD-RSH-CAM": {"moments_and_shares": "Hirshfeld's and Voronoi's, in our DFT code", "nearest_atoms_of_the_replaced_atom_Å": {"O": [2.06, 2.06, 2.06, 2.06, 2.38, 2.38, 2.38, 2.39]}, "by_charge": {"-1": {"is_settled": false, "nearest_atoms_Å": {"O": [2.25, 2.25, 2.28, 2.39, 2.43, 2.54, 2.55, 3.24]}, "guest_off_its_site_Å": 0.11, "largest_move_of_a_host_atom_Å": 1.34, "the_cell's_moment_μB": 0, "highest_filled_orbital": {"eV": -0.02, "percent_on_the_guest": 0}, "lowest_empty_orbital": {"eV": 7.08, "percent_on_the_guest": 2}}, "-3": {"is_settled": false, "nearest_atoms_Å": {"O": [2.31, 2.31, 2.31, 2.31, 2.51, 2.51, 2.52, 2.52]}, "guest_off_its_site_Å": 0.0, "largest_move_of_a_host_atom_Å": 0.26, "the_cell's_moment_μB": 0, "highest_filled_orbital": {"eV": -0.05, "percent_on_the_guest": 0}, "lowest_empty_orbital": {"eV": 7.5, "percent_on_the_guest": 0}}}}}, "structure": {"host": {"relaxed_in": "r²SCAN", "relaxed_by": "our DFT code", "origin_choice": 2, "cell": {"a": 3.576, "c": 5.202}, "sites": [["Hf", "2a", 0.75, 0.25, 0.75], ["O", "4d", 0.25, 0.25, 0.0538]], "starting_structure": "a calculated one from the Materials Project"}, "defect_in_r²SCAN": {"supercell_vectors_Å": [[3.576, 7.153, -5.202], [3.576, 7.153, 5.202], [7.153, -3.576, -5.202]], "the_16_nearest_atoms_from_the_guest_by_charge_Å": {"-1, not settled": [["O", 1.91, 0.07, -1.18], ["O", -1.88, -0.11, -1.24], ["O", -0.14, 1.92, 1.21], ["O", -1.83, -0.21, 1.52], ["O", 1.81, -0.07, 1.62], ["O", -0.08, -2.06, -1.49], ["O", -0.01, 1.99, -1.6], ["O", 0.85, -2.78, 1.35], ["Hf", 3.42, -0.17, 0.1], ["Hf", 1.54, 1.73, 2.56], ["Hf", -3.48, -0.11, -0.03], ["Hf", 0.03, 3.5, -0.02], ["Hf", -1.74, 1.59, -2.61], ["Hf", -1.88, 1.52, 2.59], ["Hf", 1.7, -1.82, -2.55], ["Hf", 1.8, 1.71, -2.58]], "-3, not settled": [["O", 1.96, 0.03, -1.2], ["O", -0.02, 1.95, 1.21], ["O", 0.03, -1.95, 1.21], ["O", -1.96, -0.03, -1.2], ["O", 0.01, -1.93, -1.61], ["O", -0.01, 1.94, -1.61], ["O", -1.94, 0.0, 1.61], ["O", 1.94, 0.0, 1.62], ["Hf", -0.05, -3.5, -0.04], ["Hf", 3.5, -0.04, 0.05], ["Hf", 0.04, 3.5, -0.04], ["Hf", -3.5, 0.04, 0.05], ["Hf", -1.77, 1.68, -2.63], ["Hf", 1.77, -1.68, -2.63], ["Hf", -1.68, -1.77, 2.63], ["Hf", 1.68, 1.77, 2.63]]}}}, "notes": {"on all the methods": ["Charges from −1 to −3 were calculated, in a supercell of 60 atoms whose images lie 9.5 Å apart. There, at one mean-value k-point, away from Γ, VASP relaxed 57 defect structures with PBEsol, and then, with r²SCAN, the best at each charge that the defect held. A relaxation stops, often at its first step in the second functional, once it is predicted to gain under 4 meV more in the first or 8 meV in the second (16 after its first step), and that gain is counted. One that runs out of steps may have up to 50 meV left. The size correction (after Kumagai and Oba) uses a static permittivity of 17 to 175 by axis. Of the structures in PBEsol, 28 began from random distortions, at charges of −1, −2 and −3, and twelve of these came to no usable end. Where PBEsol left other forms near the best there, the lowest few were relaxed in r²SCAN too. Next, four in PBEsol began from the best structure of a nearby charge. Last, at −1, ten in PBEsol began with two of the host's O atoms joined. That stage, with its finds carried to nearby charges, lowered the first supercell's own state by 0.13 eV at −1. Since the first supercell's size can decide between close structures, one more of them, at a charge of −3, was relaxed in r²SCAN in a larger one too. No clearly lower state came of that.", "At a charge of −1 the search's last stage found a form 0.3 eV lower in PBEsol. It isn't counted, since it moved atoms too far out for this cell, may have distorted the crystal as a whole, or didn't settle in r²SCAN, so such a state isn't ruled out, and the energy and levels at that charge may be off by as much.", "This Na has no valence electron left to give once the defect's charge is −3, so at −1 the further holes are on the host's atoms.", "Only the nearest neighbours are listed, so longer bonds may be left out.", "Every value leaves out spin–orbit coupling, which in r²SCAN hardly changes the host's gap.", "The host was relaxed with its symmetry kept. On a coarser k-mesh that both codes took, VASP's gap with the supercell's PAW files differs from our DFT code's in HSE06 by −0.059 eV (−0.9%), and in DD-RSH-CAM by −0.156 eV (−2.1%). The conduction-band bottom is set by our DFT code's gap, so depths below it from VASP's cells would change by as much against VASP's own.", "DD-RSH-CAM's share of exact exchange comes from the electronic permittivity in r²SCAN, and wasn't made self-consistent. Fitted to the screening in the random-phase approximation on r²SCAN's bands, its inverse range is 1.53 Å⁻¹.", "The search can still miss a lower structure. In 91 settled defects of a random sample, twelve further random starting structures at each charge that they held lowered the least energy at some Fermi level by over 0.1 eV in 11, in r²SCAN's first supercell. The median of those falls was 0.4 eV (17% of the gap), and the largest 1.9 eV. Counting unstable charges too, 27 of 424 states fell by over 0.1 eV. This record's values include no such further random structures.", "At a charge of −1, the stage with random starts replaced the search's earlier state, for a gain of under 0.5 eV. That earlier state didn't go on to any larger supercell or hybrid, where it could be the lower. ", "To scale any error here, 0.1 eV is 1.6% of this crystal's gap in HSE06. The tests and other runs of ours that the methods' notes cite mostly used earlier builds of the programs."], "on r²SCAN": ["Aligned by the mean electrostatic potential, HSE06's valence-band top lies 0.68 eV below r²SCAN's, and its conduction-band bottom 0.43 eV above r²SCAN's, whose gap is 5.25 eV with the supercell's settings. Unless it is said below, a deep level stays put while those edges move, so its depth changes by that edge's shift.", "With r²SCAN, VASP also relaxed the states that are stable or nearly so in a larger supercell, of 144 atoms whose images lie 12.6 Å apart, and corrected them likewise. That changed their energies by −0.05 eV at −1, +0.11 eV at −2 and +0.19 eV at −3. The results include those changes, while the structures and the relaxation that follows a capture are the first cell's. Any other charge takes the change of the nearest one that was repeated. Counting from the valence-band top, the first cell alone gave (0/−1) not settled; (−1/−3) at 1.35 eV. Not all of that is settled. A still larger cell might move (−1/−3) and the formation energy by up to as much again, either way.", "It isn't known whether the defect can turn positive.", "At a charge of −3, it has 8 O at 2.30 to 2.53 Å, where Hf had 8 O at 2.06 to 2.39 Å. At a charge of −1, it has 7 O at 2.25 to 2.55 Å, where Hf had 8 O at 2.06 to 2.39 Å (of which 1 O is now 3.21 Å away), and one O atom has moved 1.3 Å away from the defect's site, and two O have formed a bond of 1.49 Å.", "The following capture's numbers are only for information, and aren't settled, since the energy of one of its two charges isn't. At a charge of −1 the defect can capture an electron from the conduction-band bottom, which frees 4.48 eV. The atoms then move, by 12.2 amu^½ Å in mass-weighted distance, and give 3.61 eV to phonons, so the emission peaks at 0.87 eV. Of that relaxation, 0.27 eV is the correction for the cell's size, mostly for the ions' polarisation beyond it. The motion and its forces are only those within the cell. By the forces that set off that motion, the phonons' mean energy is 77 meV, and so the Huang–Rhys factor is 47. That makes the band 1.24 eV wide at half its height in the cold, and 1.31 eV at 300 K. The two states' parabolas cross 0.05 eV up, which is the classical barrier to capture without light. Any error in HSE06's gap passes into these energies. This capture is at the level (−1/−2), 1.89 eV above the valence-band top and 4.48 eV below the conduction-band bottom. That isn't among the levels above, since the state at a charge of −2 misses being stable by 0.42 eV where it comes nearest. In that state, with one unpaired electron and 85% of the atoms' spin on two O, it has 7 O at 2.21 to 2.49 Å, where Hf had 8 O at 2.06 to 2.39 Å (of which 1 O is now 2.82 Å away).", "These further numbers aren't settled. With a calculated band mass of 1.4 free-electron masses, a hydrogen-like model would bind the hole at a charge of 0 by under 0.01 eV.", "At a charge of −1 a lower form was found that couldn't be counted, so its energy and levels aren't settled. No charge more positive than −1 was calculated. The defect may rearrange again to take more carriers, so which of those are stable isn't known.", "These numbers aren't settled, and are only for information. The charges that came out stable are 0, −1 and −3. With the Fermi level at the valence-band top, the formation energy came out at 5.62 eV or less at a charge of 0 and 5.62 eV at −1. A bound isn't a run's energy, but that of the next charge with a weakly bound carrier added. Counted from the valence-band top, the runs put the level (−1/−3) at 1.47 eV.", "O₂ is taken as no richer than at 1000 K and 1 bar, and all else is at 0 K. With the Fermi level less than 3.51 eV below the conduction-band bottom its energy is below zero, so it would form until it had pushed the Fermi level back.", "HSE06 often makes so wide a gap too narrow, by a few tenths of an eV or, in the widest, by over 2 eV, so levels may lie further from one edge or both than is given, and one just inside the true gap may be missed. The edges' error also passes into the formation energies of charged states, and of those with a shallow or localised carrier.", "The chemical potentials rest on energies at 0 K in r²SCAN, by our DFT code, of the elements, the host and any competing phases, each relaxed within its symmetry and searched for lower magnetic states in small cells. Those phases were picked from lists of known and predicted crystals by earlier calculations and learned potentials' estimates, so one may have been missed. Unmeasured cells that seem to be only the host with a little of the guest weren't counted.", "The potentials depend on a compound of which our lists have no measured structure. If it isn't really so stable, the defect would usually cost less.", "Between the charges −1 and −3 this Na's Bader charge changes by only 0.01 e, so the carriers that make that difference probably lie mostly on the host's atoms."], "on HSE06": ["Our DFT code then relaxed the perfect cell and three of the defect's structures in HSE06, on the same lattice. The perfect cell's atoms moved by up to 0.02 Å, which gained 0.04 eV, and the defect's structures were given the same moves beforehand. The valence-band top and the gap of 6.33 eV are HSE06's by our DFT code for the crystal's own cell, whose atoms were relaxed likewise, but on a k-mesh and with its symmetry kept. That narrowed the gap by 0.03 eV.", "The study in r²SCAN has these doubts. At a charge of −1 a lower form was found that couldn't be counted, so its energy and levels aren't settled. No charge more positive than −1 was calculated. The defect may rearrange again to take more carriers, so which of those are stable isn't known. The hybrid started only from its structures, so a level beside a charge of 0 and −1 isn't settled here either.", "At each structure's end our DFT code searched for a lower electronic state, with the net spin free. The atoms were held in that search, so it can miss a state that is lower only once they have moved. For the states that count it found none more than 0.03 eV lower.", "With r²SCAN, VASP also relaxed the states that are stable or nearly so in a larger supercell, of 144 atoms whose images lie 12.6 Å apart, and corrected them likewise. That changed their energies by −0.05 eV at −1, +0.11 eV at −2 and +0.19 eV at −3. HSE06 wasn't run in that cell, and its energies at those charges are given the same changes. A still larger cell might move a level by up to as much again, either way. Any other charge takes the change of the nearest one that was repeated.", "As the Fermi level rises through the gap, the defect's charge seems to go from 0 to −1, then −3. (0/−1) isn't settled: at a charge of 0, its hole might trap itself in so polar a crystal, and no distortion that would trap it was calculated. (−1/−3) isn't settled, and came out 1.63 eV above the valence-band top and 4.70 eV below the conduction-band bottom. It takes more than one electron at once (negative U), and there the charge −2 lies 0.65 eV higher. It isn't known whether the defect can turn positive.", "Counting from the valence-band top, the study from r²SCAN's energies, in HSE06's gap of 6.37 eV on r²SCAN's structure, has (0/−1) not settled; (−1/−3) at 1.47 eV. Not all of that study's levels are settled.", "At a charge of −3, it has 8 O at 2.30 to 2.51 Å, where Hf had 8 O at 2.07 to 2.38 Å. At a charge of −1, it has 7 O at 2.25 to 2.55 Å, where Hf had 8 O at 2.07 to 2.38 Å (of which 1 O is now 3.21 Å away), and one O atom has moved 1.3 Å away from the defect's site, and two O have formed a bond of 1.44 Å.", "The defect's own relaxation in HSE06 gained 0.06 eV at −1, 0.03 eV at −2 and 0.01 eV at −3.", "HSE06 often makes so wide a gap too narrow, by a few tenths of an eV or, in the widest, by over 2 eV, so levels may lie further from one edge or both than is given, and one just inside the true gap may be missed."], "on DD-RSH-CAM": ["Our DFT code then relaxed the perfect cell and three of the defect's structures in DD-RSH-CAM, on the same lattice. The perfect cell's atoms moved by up to 0.02 Å, which gained 0.02 eV, and the defect's structures were given the same moves beforehand. The valence-band top and the gap of 7.35 eV are DD-RSH-CAM's by our DFT code for the crystal's own cell, whose atoms were relaxed likewise, but on a k-mesh and with its symmetry kept. That narrowed the gap by 0.01 eV. DD-RSH-CAM's share of exact exchange falls from 100% at short range to 21% at long range, which is the inverse of the crystal's electronic permittivity, and is half way between at 0.3 Å. Where a band edge is made of d levels whose shell isn't full, DD-RSH-CAM's gap can be far too wide: by 1 to 3 eV in the monoxides from MnO to NiO (Liu et al., 2020, J. Phys.: Condens. Matter 32, 015502). In our tests it is 0.7 eV too wide in TiO₂, whose shell is empty, and in LiCoO₂, whose cobalt has no moment, it is 6.5 eV where HSE06 gives 4.2.", "The study in r²SCAN has these doubts. At a charge of −1 a lower form was found that couldn't be counted, so its energy and levels aren't settled. No charge more positive than −1 was calculated. The defect may rearrange again to take more carriers, so which of those are stable isn't known. The hybrid started only from its structures, so a level beside a charge of 0 and −1 isn't settled here either.", "At each structure's end our DFT code searched for a lower electronic state, with the net spin free. The atoms were held in that search, so it can miss a state that is lower only once they have moved. For the states that count it found none more than 0.03 eV lower.", "With r²SCAN, VASP also relaxed the states that are stable or nearly so in a larger supercell, of 144 atoms whose images lie 12.6 Å apart, and corrected them likewise. That changed their energies by −0.05 eV at −1, +0.11 eV at −2 and +0.19 eV at −3. DD-RSH-CAM wasn't run in that cell, and its energies at those charges are given the same changes. A still larger cell might move a level by up to as much again, either way. Any other charge takes the change of the nearest one that was repeated.", "As the Fermi level rises through the gap, the defect's charge seems to go from 0 to −1, then −3. (0/−1) isn't settled: at a charge of 0, its hole might trap itself in so polar a crystal, and no distortion that would trap it was calculated. (−1/−3) isn't settled, and came out 2.32 eV above the valence-band top and 5.03 eV below the conduction-band bottom. It takes more than one electron at once (negative U), and there the charge −2 lies 0.57 eV higher. It isn't known whether the defect can turn positive.", "Counting from the valence-band top, the study from r²SCAN's energies, in HSE06's gap of 6.4 eV, has (0/−1) not settled; (−1/−3) at 1.47 eV. That puts (−1/−3) 4.90 eV below HSE06's conduction-band bottom. Not all of that study's levels are settled.", "At a charge of −3, it has 8 O at 2.31 to 2.52 Å, where Hf had 8 O at 2.07 to 2.38 Å. At a charge of −1, it has 7 O at 2.25 to 2.55 Å, where Hf had 8 O at 2.07 to 2.38 Å (of which 1 O is now 3.24 Å away), and one O atom has moved 1.3 Å away from the defect's site, and two O have formed a bond of 1.42 Å.", "The defect's own relaxation in DD-RSH-CAM gained 0.08 eV at −1, 0.07 eV at −2 and 0.01 eV at −3."]}, "run_times": ["HSE06 single point, with a search for lower states, in our DFT code (60 atoms): 315 s on 8 vCPUs (AMD EPYC).", "HSE06 relaxation, with a search for lower states, in our DFT code, 4 runs (60 atoms): 214 to 743 s each on 8 vCPUs (AMD EPYC, Intel Xeon).", "HSE06 band edges of the host in our DFT code (6 atoms): 10 s on 16 vCPUs (AMD EPYC).", "HSE06 relaxation of the host's own cell in our DFT code (6 atoms): 26 s on 8 vCPUs (Intel Xeon).", "HSE06 band edges of the host in our DFT code (6 atoms): 33 s on 8 vCPUs (Intel Xeon).", "DD-RSH-CAM single point, with a search for lower states, in our DFT code (60 atoms): 823 s on 8 vCPUs (Intel Xeon).", "DD-RSH-CAM relaxation, with a search for lower states, in our DFT code, 4 runs (60 atoms): 326 to 1,405 s each on 8 vCPUs (AMD EPYC, Intel Xeon).", "DD-RSH-CAM band edges of the host in our DFT code (6 atoms): 11 s on 16 vCPUs (AMD EPYC).", "DD-RSH-CAM relaxation of the host's own cell in our DFT code (6 atoms): 35 s on 8 vCPUs (AMD EPYC).", "DD-RSH-CAM band edges of the host in our DFT code (6 atoms): 24 s on 8 vCPUs (AMD EPYC).", "HSE06 single point of a reference in our DFT code, 2 runs (1 to 2 atoms): 18 to 61 s each on 8 vCPUs (AMD EPYC).", "r²SCAN single point, with a search for lower states, in our DFT code, 3 runs (60 atoms): 56 to 108 s each on 8 vCPUs (Intel Xeon).", "r²SCAN single point of a reference in our DFT code, 2 runs (1 to 2 atoms): 4 to 7 s each on 8 vCPUs (AMD EPYC)."]}